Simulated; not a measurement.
{"formula": "Ca2IrO4", "space_group": "I4_1/acd", "property": "band gap", "method": {"name": "HSE06, without phonons or spin–orbit coupling", "program": "dft", "known_error": "In our one test on a magnet of a 4d or 5d metal HSE06's gap was about 2 eV wider than the measured one, and in 44 magnetic insulators of 3d metals it missed by 0.7 eV on average."}, "notes": ["The least direct gap is taken within one spin.", "HSE06's band edges were sought on its k-mesh, at points where the ground state's bands lie at or near their edges, and where its own levels pointed to a narrower gap. So a place that symmetry doesn't fix is usually taken from those bands, and is only rough.", "HSE06 with spin–orbit coupling isn't set up here for magnets.", "Spin–orbit coupling, which is left out, may change this gap.", "An atomic sphere holds only a third to three quarters of a 4d or 5d ion's spin.", "Coordinates of k are in the reciprocal axes of the conventional cell.", "The remaining notes are on the crystal's structure and ground state.", "Without a U, r²SCAN can turn an insulating oxide or halide with moments into a metal.", "The magnetic orders were compared without spin–orbit coupling, which is strong on Ir, and can change which is lowest.", "r²SCAN can give a metal moments that are too large, or that the real one lacks, and can choose the wrong order."], "caution": "Some of these results are doubtful; see the notes after them.", "values": {"band_gap_eV": 0.97, "gap_type": "indirect", "valence_top_at": "near k = (0.33, 0, 0)", "conduction_bottom_at": "near k = (0.52, 0, 0)", "least_direct_gap_eV": 1.09, "least_direct_gap_at": "near k = (0.5, 0, 0)", "band_gap_with_spin_orbit_eV": null, "sizes_of_the_largest_moments_within_atomic_spheres_μB": {"Ir": 0.5, "O": 0.1}}, "structure": {"origin_choice": 2, "cell": {"a": 5.34, "c": 24.76}, "sites": [["Ca", "16d", 0, 0.25, 0.0491], ["Ir", "8a", 0, 0.25, 0.375], ["O", "16d", 0, 0.25, 0.2923], ["O", "16f", 0.1775, 0.4275, 0.125]], "relaxed_in": "r²SCAN", "starting_structure": "a guess, made by putting other elements into another crystal's structure, and relaxing or resizing it with learned potentials"}, "ground_state": {"method": "r²SCAN", "program": "dft", "energy_above_hull_meV_per_atom": 75, "band_gap_eV": 0.0, "band_gap_with_spin_orbit_eV": 0.0, "magnetic_order": "ferromagnetic", "kind_of_order_is_decided_in_this_method": false}, "notes_on_the_results": {"notes": ["At their nearest, the two edges' k-points lie 0.22 Å⁻¹ apart.", "Both edges belong to the minority spin.", "HSE06's state is the lower of two that were found with the d or f orbitals filled differently, by 8 meV per atom.", "HSE06 can hold up moments and open a false gap in a compound of a 4d or 5d metal that is really a metal, as many ruthenates and molybdates are.", "The structure was relaxed as a metal's, since r²SCAN leaves it no gap.", "The remaining notes are on the crystal's structure and ground state.", "Another structure of this formula, one from OQMD in space group Cmmm, lies 39 meV per atom below the crystal.", "Another structure of this formula, one from the Materials Project in space group P-62m, lies 32 meV per atom below the crystal.", "The magnetic order is undecided, since the lowest states are too close to rank with confidence.", "The Ir ions lie on a symmetry axis and, by a rough count from the net moment, may have their d level partly filled. Uniform strains that split it led to no clearly lower state, but no run started from a Jahn–Teller distortion that alternates from ion to ion. So r²SCAN could have missed a gap that needs such a distortion, or an order of the orbitals or charges.", "The ground state's Fermi level lies about 0.8 eV below a gap of about 1.3 eV, with 4 holes between them for every 28 atoms.", "Spin–orbit coupling takes the ground state's density of states at the Fermi level from 0.31 to 0.22 per eV per atom.", "Spin–orbit coupling takes the ground state's largest spin moment from 0.42 to 0.06 μB."]}, "run_times": {"this_property": ["HSE06 single point with band energies (28 atoms, 75 k-points, bands at 8 k-points, spin-polarised): 10 min on 32 vCPUs (AMD EPYC).", "PBEsol+U single point (28 atoms, 9 k-points, spin-polarised): 14 s on 4 vCPUs (AMD EPYC).", "PBEsol+U search for the lowest filling of the orbitals (28 atoms, 9 k-points, spin-polarised, light settings): 4.7 min on 4 vCPUs (AMD EPYC).", "PBEsol+U single point, 3 runs (28 atoms, 9 k-points, spin-polarised): 11 to 15 s each on 4 vCPUs (AMD EPYC), summing to 39 s.", "HSE06 single point with band energies, 3 runs (28 atoms, 75 k-points, spin-polarised): from 2.2 min (bands at 8 k-points) to 2.3 min (bands at 14 k-points) on 32 vCPUs (AMD EPYC), summing to 6.7 min.", "Together these used 9.3 vCPU-hours."]}}